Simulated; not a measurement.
{"formula": "Pd3GaO6", "space_group": "Cmmm", "property": "electric field gradients and quadrupole couplings", "method": {"name": "r²SCAN", "program": "dft", "known_error": "In our tests on 74 crystals, none a known magnet or with a U, 83 quadrupole couplings lay typically 10% from the measured ones, but small ones can be far off, and in four salts with nearly degenerate d orbitals Fe's Mössbauer splittings were mostly 1.6 to 3 times too large."}, "notes": ["The gradients are for atoms at rest. Vzz is the tensor's principal value of largest size. A coupling is the size of eQVzz/h, for the isotope's tabulated quadrupole moment Q (Stone, IAEA, INDC(NDS)-0833, 2021). A site's number counts its element's sites in the structure's order.", "The gradients are those of the magnetic state, whose order, uneven filling of the orbitals or slight distortion can give a site a gradient or an asymmetry that the structure's symmetry forbids. Where it makes a site's atoms differ, the largest is given. An NQR line leaves out the hyperfine field of that order, which would split it.", "The remaining notes are on the crystal's structure and ground state.", "Without a U, r²SCAN can turn an insulating oxide or halide with moments into a metal.", "r²SCAN can give a metal moments that are too large, or that the real one lacks, and can choose the wrong order."], "caution": "Some of these results are doubtful; see the notes after them.", "structure": {"cell": {"a": 7.238, "b": 9.895, "c": 3.088}, "sites": [["Pd", "2a", 0, 0, 0], ["Pd", "4f", 0.25, 0.25, 0.5], ["Ga", "2b", 0.5, 0, 0], ["O", "4j", 0, 0.3677, 0.5], ["O", "8p", 0.2093, 0.1246, 0]], "relaxed_in": "r²SCAN", "starting_structure": "a calculated one from the Alexandria database"}, "values": {"sites": {"Pd1": {"Vzz_1e21_V_per_m2": null}, "Pd2": {"Vzz_1e21_V_per_m2": null}, "Ga": {"Vzz_1e21_V_per_m2": 12.0, "asymmetry": 0.28, "Vzz_axis": "along a", "isotope": "69Ga", "quadrupole_coupling_size_MHz": 49.8, "highest_NQR_line_MHz": 25.2}, "O1": {"Vzz_1e21_V_per_m2": -3.97, "asymmetry": 0.54, "isotope": "17O", "quadrupole_coupling_size_MHz": 2.46, "highest_NQR_line_MHz": 0.701}, "O2": {"Vzz_1e21_V_per_m2": -8.6, "asymmetry": 0.11, "isotope": "17O", "quadrupole_coupling_size_MHz": 5.33, "highest_NQR_line_MHz": 1.59}}}, "ground_state": {"method": "r²SCAN", "program": "dft", "energy_above_hull_meV_per_atom": 77, "magnetic_order": "antiferromagnetic"}, "notes_on_the_results": {"notes": ["In 10²¹ V/m², Vzz comes out as −5.0 (asymmetry 0.46) at Pd1 and −3.07 (asymmetry 0.74) at Pd2. That isn't given as a value, since it's what is left of large parts that cancel, on which our codes have disagreed.", "By Löwdin's projections, Ga's p orbital along the axis of Vzz holds 0.39 electrons, and the two across it 0.44 each on average. These counts move charge from anions to cations, so they compare only between sites with like neighbours, and to about 0.03 electron. In our tests an imbalance of under 0.2 electron followed the gradient poorly.", "At O1 and O2, a coarser mesh of k-points may change the gradient by up to a quarter, or by 0.04 × 10²¹ V/m² where it is small."]}, "run_times": {"this_property": ["r²SCAN single point with electric field gradients, 2 runs (20 atoms, spin-polarised): 52 s (384 k-points) and 95 s (900 k-points) on 16 vCPUs (AMD EPYC).", "r²SCAN single point (20 atoms, 384 k-points, spin-polarised): 68 s on 16 vCPUs (AMD EPYC).", "Together these used 57 vCPU-minutes."]}}